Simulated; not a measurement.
{"material": "amorphous SiO₂/largely crystalline HfO₂ with an oxide layer of In, at 10.9×10¹⁴ cations/cm²", "family": "thinner and thicker dipole layers between amorphous silica and largely crystalline hafnia", "design": {"dopant": "In", "codopant": null, "share": 50, "cations": 12}, "added_cations_1e14_per_cm2": {"In": 10.88}, "method": "Learned potentials made this structure. NEP89 quenched the two films, and PET-MAD relaxed them, and then, with every mass set to 25 u, melted the middle of the stack at 5000 K, held it at 3200 K for 4.5 ps, cooled it to 1400 K in 9 ps and then to 100 K, and relaxed it. r²SCAN at 500 eV (PAW, Γ point, dipole correction) then relaxed it for up to 12 steps, towards 0.12 eV/Å. Atoms tagged 0 stayed where the potentials put them, and those tagged 2 moved as one body. The undoped stacks' and crystalline oxides' values were calculated beforehand in the DFT code, with the same PAW files. A threshold shift is the vacuum step of a blank, which is the same stack with a layer of HfO₂, less this stack's. The blank's layer has as many cations as this one. What HSE06 adds to the blank is taken from a blank with eight. No cell was tested for whether bonds still join the silica to the hafnia.", "check_against_measurements": "At this dose the method failed its check. With La, Al and Y, mean shifts from the blank were 0.37 V off, where predicting no shift gives 0.29, though the three came out in the measured order. From the stack with no layer, which wasn't the check's zero, they were 0.20 V off. The measured values were interpolated or scaled from other doses, and the other elements and quantities are unchecked at this one. No measured shift was compared for In.", "limits": "There is no silicon channel, gate metal or fixed charge, and the layer was put at the interface by hand. The potentials have no explicit long-range electrostatics. PET-MAD's energies favour large dipoles more than r²SCAN's do, so it probably exaggerates differences between layers. The slab's free faces can set its gap. The melt's height is fixed by an assumed volume for each oxide, which the added thickness mostly repeats.", "note": "This is one small glass. Its step scatters from glass to glass by 0.6 to 1.2 V, depending on the layer, so only the mean of many is a prediction. A state's shares are as the DFT code divides it among the atoms, and another division would give other shares.", "zero_of_the_shifts": "The blank only adds HfO₂ to HfO₂, which should shift nothing, yet its vacuum step lies 0.41 ± 0.05 V from that of the stack with no layer, for an unknown cause. So the zero of these shifts is unsure by about that much, and those from the blank were mostly more negative than the measured ones. This layer's mean shift is negative from the blank and positive from the stack with no layer, so the calculation doesn't show which way it moves a threshold.", "threshold_shift_of_all_cells_V": {"mean": -0.212, "standard_error": 0.07, "cells": 126, "mean_from_the_stack_with_no_layer": 0.197}, "r2SCAN": {"vacuum_step_hafnia_less_silica_eV": -1.772, "slab_gap_eV": 2.676, "highest_filled_state_shares": {"O": 0.96, "Si": 0.0, "Hf": 0.04, "In": 0.01}, "lowest_empty_state_shares": {"O": 0.55, "Si": 0.03, "Hf": 0.03, "In": 0.39}, "threshold_shift_V": -0.21, "largest_force_left_eV_per_angstrom": 0.103, "dopants": {"In": {"effective_coordination_number": 4.78, "oxygen_bond_angstrom": 2.134, "share_of_its_oxygens_on_Si": 0.32, "share_of_its_oxygens_on_Hf": 0.68}}, "Si_O_Si_bridges": 40, "oxygens_on_one_Si": 16, "O_O_bonds": 0}, "structure_from_the_learned_potentials": {"cell_angstrom": [10.5, 10.5, 30.0], "elements": "O O O O Si O Si O O O O O Si O O Si Si Si O Si Si O O O Si O Si O O Si O O O Si O O O O O Si Si O O Si O O O O O Si Si O O O O O O Si Si O Si O O O Si Si O O Si O O Si O O Hf Hf O O O O O O O O O Hf Hf O Hf O Hf Hf Hf Hf O O Hf O Hf O O O O O O O O Hf Hf O Hf Hf Hf O O O Hf O O O O O O Hf O Hf O O O O O O Hf Hf O O O Hf O O O O Hf Hf O O In O In In O O O In In O O O In O O O In In O O O In In O In O O In", "tags": "101100001101111010111001000011101101111100010001011101000000111001010010112112121122211212111222212212111212222211222221211211111212212111122212111111111111111111111111111111", "positions_angstrom": [[3.687, 8.367, 10.036], [8.443, 6.073, 7.695], [5.477, 5.638, 13.194], [4.92, 10.4, 11.394], [9.724, 2.888, 8.176], [2.887, 0.908, 7.881], [4.263, 3.494, 6.848], [10.034, 6.24, 5.685], [0.75, 9.172, 10.04], [0.849, 0.972, 11.408], [4.219, 4.968, 6.182], [8.049, 9.872, 15.252], [3.716, 1.732, 8.993], [5.248, 6.419, 10.566], [3.922, 6.314, 16.866], [7.697, 0.242, 5.706], [2.008, 2.124, 11.602], [8.454, 5.959, 6.062], [6.856, 1.723, 10.818], [1.777, 5.158, 11.656], [5.714, 6.829, 12.133], [3.634, 6.554, 8.043], [2.22, 6.694, 5.879], [8.587, 3.395, 11.754], [1.938, 1.7, 6.794], [7.77, 4.581, 5.471], [6.352, 8.117, 5.965], [4.83, 7.526, 5.821], [8.723, 6.288, 10.245], [5.962, 0.499, 10.292], [7.52, 4.06, 9.43], [3.028, 2.708, 6.092], [8.923, 8.803, 8.807], [8.642, 5.244, 9.06], [8.655, 2.882, 6.989], [9.111, 2.006, 9.421], [4.702, 8.078, 12.497], [2.464, 5.155, 13.153], [3.103, 1.76, 10.462], [8.02, 2.786, 10.39], [7.491, 9.409, 8.349], [9.236, 10.458, 5.262], [0.541, 7.594, 7.78], [0.93, 9.864, 11.492], [6.641, 9.567, 5.233], [3.904, 3.24, 8.441], [10.012, 4.357, 8.811], [6.826, 9.756, 9.768], [6.643, 8.289, 7.548], [3.828, 6.758, 9.707], [8.991, 10.34, 16.495], [2.469, 9.447, 12.095], [7.672, 0.173, 7.34], [10.108, 0.963, 16.299], [0.144, 10.117, 7.547], [0.609, 8.67, 5.378], [5.844, 3.1, 6.677], [0.024, 8.908, 8.628], [0.727, 7.261, 6.179], [7.322, 1.73, 5.154], [2.547, 7.145, 16.544], [1.478, 3.62, 11.234], [2.642, 5.934, 10.503], [1.306, 0.767, 5.622], [0.179, 10.134, 5.917], [3.965, 9.103, 11.466], [0.671, 2.4, 7.595], [10.324, 3.494, 19.073], [3.73, 6.478, 6.446], [7.495, 7.1, 5.419], [5.14, 1.005, 9.013], [7.357, 3.101, 6.06], [2.241, 5.273, 21.111], [2.298, 1.993, 20.602], [7.411, 7.054, 24.418], [1.128, 3.601, 20.727], [1.79, 2.073, 17.215], [8.559, 1.805, 24.846], [2.271, 4.294, 18.803], [8.885, 3.556, 23.033], [7.893, 6.662, 18.398], [7.309, 7.263, 12.479], [3.309, 5.301, 24.844], [0.912, 3.552, 22.84], [0.872, 8.804, 24.799], [6.434, 10.416, 20.821], [1.252, 0.049, 17.321], [8.56, 8.803, 24.846], [8.877, 5.126, 19.393], [6.16, 3.557, 22.834], [5.226, 3.407, 16.885], [9.658, 7.058, 17.072], [3.699, 5.473, 19.677], [7.412, 3.555, 24.42], [3.315, 8.808, 24.843], [6.119, 8.806, 24.787], [4.751, 8.807, 23.313], [4.926, 3.696, 18.952], [10.003, 8.805, 23.324], [3.314, 1.805, 24.842], [7.993, 0.351, 17.719], [3.631, 3.555, 23.025], [2.323, 8.577, 17.246], [4.929, 8.852, 21.161], [7.654, 8.938, 20.626], [3.635, 7.055, 23.033], [3.786, 3.672, 15.53], [4.75, 1.807, 23.313], [7.414, 0.053, 24.419], [0.87, 1.806, 24.801], [10.002, 1.806, 23.325], [2.164, 3.553, 24.423], [6.32, 3.493, 20.639], [5.269, 6.875, 19.111], [8.884, 7.058, 23.028], [6.114, 5.306, 24.79], [2.164, 7.055, 24.424], [6.161, 7.053, 22.832], [0.913, 7.058, 22.839], [10.167, 5.256, 21.121], [3.634, 0.057, 23.026], [2.692, 7.283, 19.688], [10.307, 1.846, 21.209], [2.169, 0.054, 24.425], [0.033, 0.474, 18.982], [0.965, 6.962, 20.678], [7.491, 1.642, 20.684], [2.524, 10.36, 19.15], [5.012, 1.876, 21.134], [0.867, 5.309, 24.791], [0.885, 3.784, 15.312], [8.557, 5.307, 24.843], [4.748, 5.304, 23.315], [6.213, 6.927, 17.233], [6.118, 1.808, 24.787], [7.67, 3.513, 18.979], [4.923, 5.087, 21.191], [0.924, 3.981, 17.349], [0.373, 8.849, 21.073], [8.887, 0.055, 23.034], [0.913, 0.054, 22.844], [6.162, 0.054, 22.833], [1.054, 0.264, 20.684], [9.998, 5.308, 23.319], [8.934, 5.244, 14.122], [9.975, 9.101, 17.068], [0.576, 5.56, 14.268], [6.849, 2.585, 16.095], [8.016, 4.215, 15.618], [4.015, 8.785, 19.06], [2.634, 2.026, 13.061], [4.513, 1.523, 17.171], [2.635, 7.292, 14.882], [8.362, 8.073, 14.143], [6.581, 7.201, 20.769], [1.234, 6.135, 16.757], [7.472, 5.289, 20.807], [5.421, 8.74, 17.024], [1.398, 8.929, 14.215], [5.344, 10.498, 19.103], [10.354, 6.667, 18.993], [7.876, 7.243, 16.012], [3.989, 5.486, 14.523], [6.062, 0.177, 17.046], [0.368, 5.87, 12.129], [9.455, 4.893, 17.064], [0.019, 9.252, 12.69], [3.868, 1.617, 19.29], [8.747, 5.399, 12.035], [1.984, 0.037, 15.348], [2.248, 2.164, 15.028], [10.324, 7.508, 14.883], [6.166, 5.152, 16.249], [8.928, 1.76, 19.214]]}, "structure_after_r2SCAN": {"cell_angstrom": [10.5, 10.5, 30.0], "elements": "O O O O Si O Si O O O O O Si O O Si Si Si O Si Si O O O Si O Si O O Si O O O Si O O O O O Si Si O O Si O O O O O Si Si O O O O O O Si Si O Si O O O Si Si O O Si O O Si O O Hf Hf O O O O O O O O O Hf Hf O Hf O Hf Hf Hf Hf O O Hf O Hf O O O O O O O O Hf Hf O Hf Hf Hf O O O Hf O O O O O O Hf O Hf O O O O O O Hf Hf O O O Hf O O O O Hf Hf O O In O In In O O O In In O O O In O O O In In O O O In In O In O O In", "tags": "101100001101111010111001000011101101111100010001011101000000111001010010112112121122211212111222212212111212222211222221211211111212212111122212111111111111111111111111111111", "positions_angstrom": [[3.638, 8.416, 9.988], [8.443, 6.073, 7.695], [5.724, 5.616, 12.821], [4.909, 10.396, 11.384], [9.724, 2.888, 8.176], [2.887, 0.908, 7.881], [4.263, 3.494, 6.848], [10.034, 6.24, 5.685], [0.743, 9.192, 10.043], [0.871, 0.985, 11.457], [4.219, 4.968, 6.182], [8.085, 10.146, 14.917], [3.748, 1.72, 8.958], [5.37, 6.584, 10.358], [3.903, 6.336, 17.004], [7.697, 0.242, 5.706], [2.06, 2.121, 11.531], [8.454, 5.959, 6.062], [6.866, 1.707, 10.833], [1.819, 5.137, 11.478], [5.876, 6.947, 11.913], [3.634, 6.554, 8.043], [2.22, 6.694, 5.879], [8.617, 3.378, 11.748], [1.938, 1.7, 6.794], [7.77, 4.581, 5.471], [6.352, 8.117, 5.965], [4.83, 7.526, 5.821], [8.68, 6.311, 10.196], [5.964, 0.497, 10.289], [7.526, 4.044, 9.435], [3.028, 2.708, 6.092], [8.924, 8.808, 8.817], [8.631, 5.233, 9.039], [8.655, 2.882, 6.989], [9.118, 1.997, 9.417], [4.709, 8.031, 12.399], [2.518, 5.154, 12.964], [3.11, 1.66, 10.404], [8.031, 2.768, 10.394], [7.491, 9.409, 8.349], [9.236, 10.458, 5.262], [0.541, 7.594, 7.78], [0.898, 9.878, 11.492], [6.641, 9.567, 5.233], [3.904, 3.24, 8.441], [10.012, 4.357, 8.811], [6.821, 9.747, 9.773], [6.643, 8.289, 7.548], [3.882, 6.821, 9.639], [9.019, 10.553, 16.187], [2.447, 9.405, 12.095], [7.672, 0.173, 7.34], [10.142, 1.192, 16.124], [0.144, 10.117, 7.547], [0.609, 8.67, 5.378], [5.844, 3.1, 6.677], [0.024, 8.908, 8.628], [0.727, 7.261, 6.179], [7.322, 1.73, 5.154], [2.621, 7.063, 16.335], [1.532, 3.592, 11.081], [2.751, 5.929, 10.417], [1.306, 0.767, 5.622], [0.179, 10.134, 5.917], [3.95, 9.099, 11.428], [0.671, 2.4, 7.595], [10.349, 3.535, 18.722], [3.73, 6.478, 6.446], [7.495, 7.1, 5.419], [5.178, 1.011, 8.989], [7.357, 3.101, 6.06], [2.32, 5.388, 20.706], [2.343, 2.055, 20.195], [7.475, 7.156, 24.014], [1.213, 3.696, 20.344], [1.952, 2.072, 17.044], [8.623, 1.906, 24.442], [2.295, 4.359, 18.468], [8.949, 3.657, 22.629], [8.005, 6.786, 18.017], [7.385, 7.495, 12.306], [3.373, 5.402, 24.44], [0.975, 3.653, 22.436], [0.936, 8.905, 24.395], [6.459, 10.586, 20.403], [1.257, 0.039, 17.045], [8.624, 8.904, 24.442], [8.948, 5.215, 19.006], [6.224, 3.658, 22.43], [5.334, 3.506, 16.536], [9.744, 7.177, 16.7], [3.76, 5.611, 19.231], [7.475, 3.656, 24.016], [3.379, 8.909, 24.439], [6.183, 8.907, 24.384], [4.815, 8.908, 22.909], [4.944, 3.738, 18.55], [10.067, 8.906, 22.92], [3.378, 1.906, 24.438], [7.985, 0.454, 17.41], [3.694, 3.656, 22.621], [2.108, 8.515, 16.82], [4.989, 9.022, 20.775], [7.71, 9.12, 20.207], [3.699, 7.156, 22.629], [3.847, 3.856, 15.264], [4.814, 1.908, 22.909], [7.478, 0.154, 24.016], [0.934, 1.907, 24.397], [10.066, 1.907, 22.921], [2.228, 3.654, 24.019], [6.34, 3.596, 20.243], [5.454, 7.031, 18.802], [8.947, 7.159, 22.624], [6.178, 5.407, 24.386], [2.228, 7.156, 24.02], [6.225, 7.154, 22.428], [0.977, 7.159, 22.435], [10.247, 5.344, 20.715], [3.698, 0.159, 22.622], [2.774, 7.434, 19.343], [10.371, 1.934, 20.826], [2.233, 0.155, 24.021], [0.028, 0.484, 18.672], [1.042, 7.06, 20.289], [7.55, 1.787, 20.326], [2.557, 10.363, 18.771], [5.05, 1.974, 20.723], [0.93, 5.41, 24.388], [0.912, 3.655, 15.029], [8.621, 5.409, 24.439], [4.812, 5.405, 22.911], [6.332, 7.057, 16.878], [6.182, 1.909, 24.383], [7.684, 3.632, 18.554], [4.988, 5.181, 20.757], [0.965, 3.961, 17.031], [0.405, 8.925, 20.708], [8.951, 0.156, 22.63], [0.977, 0.155, 22.44], [6.226, 0.155, 22.43], [1.102, 0.339, 20.326], [10.062, 5.409, 22.915], [9.051, 5.303, 13.96], [9.98, 9.256, 16.645], [0.674, 5.497, 14.09], [6.931, 2.638, 15.739], [8.119, 4.218, 15.348], [4.156, 8.884, 18.754], [2.813, 2.1, 12.924], [4.565, 1.615, 16.591], [2.972, 7.237, 14.716], [8.595, 8.394, 13.801], [6.762, 7.326, 20.407], [1.325, 6.025, 16.363], [7.56, 5.376, 20.42], [5.407, 8.812, 16.636], [1.591, 8.854, 14.152], [5.366, 10.679, 18.658], [10.457, 6.763, 18.595], [7.968, 7.476, 15.645], [4.184, 5.517, 14.086], [6.104, 0.244, 16.572], [0.417, 5.842, 11.934], [9.513, 4.984, 16.746], [-0.026, 9.279, 12.685], [3.825, 1.727, 18.78], [8.779, 5.4, 11.946], [2.023, 0.094, 15.112], [2.47, 2.181, 14.887], [10.491, 7.504, 14.643], [6.206, 5.292, 15.88], [8.964, 1.847, 18.838]]}, "run_times": ["melt and quench of 2 cells with the learned potential PET-MAD, 64 runs (174 atoms): 3,226 to 5,689 s each on 4 vCPUs (AMD EPYC, Intel Xeon).", "r²SCAN relaxation, 127 runs (174 atoms): 132 to 1,174 s each on 16 vCPUs (AMD EPYC, Intel Xeon).", "HSE06 single point, 4 runs (174 atoms): 539 to 1,012 s each on 16 vCPUs (AMD EPYC, Intel Xeon)."]}